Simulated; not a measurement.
{"formula": "C2H14CuF8N2O4V2", "space_group": "P-1", "property": "orbital make-up of the electronic states", "method": {"name": "r²SCAN+U+rVV10 (U = 1 eV on V), with Löwdin's projections of the states", "program": "our DFT code", "known_error": "In our tests on eleven compounds of Cr to Ni, VASP's U, which acts on other orbitals than our DFT code's, gave the d states 1 to 9 points more of the valence edge, in one made the lowest empty state another band's, and moved the d states' centre up by up to 0.4 eV and the anion's p down by up to 0.6 in the five where those were compared, while another choice of orbitals often changes a share by 10 to 60% of itself."}, "notes": ["Our DFT code projects the states on free atoms' orbitals, made orthogonal by Löwdin's method, and our own script averages over energy, so counts and shares are approximate.", "A shell's centre is the mean energy of the middle 80% of its filled states, over all its element's atoms, and its marks are the means around their 10% and 90% points. Its count includes its share of the bonds, so a formally empty shell has one too.", "Energies are from the valence-band top, and states are counted down to −12 eV. A shell may have gaps between its marks, so its centre is a mean and needn't be a level. Weight in a distant band can pull a mark far out, and the centre too.", "The U lowers the filled states of the shell that it acts on and raises the empty ones, so these figures depend on its size.", "The shares of the highest filled and the lowest empty state are means over any states that are degenerate with them. Those within 0.3 eV can differ, since a flatter band nearby can outweigh that state.", "The rest of the states lies in shells that aren't named, such as most elements' outer s, or in no orbital, as between the atoms. Most metals' empty p shells aren't projected on, so their neighbours' counts and shares take in part of that weight.", "The remaining notes are on the crystal's structure and ground state.", "r²SCAN binds monovalent Cu in oxides too weakly against divalent Cu and the metal, by about 0.1 eV for each Cu atom in our test against measurement. So it makes Cu₂O unstable against CuO and Cu, though the real one is stable.", "r²SCAN+U+rVV10 can choose the wrong magnetic order, or give one to a crystal that really has none."], "caution": "Some of these results are doubtful; see the notes after them.", "values": {"filled_shells": {"N 2p": {"electrons_per_atom": 3.9, "centre_eV": -8.24, "lower_mark_eV": -10.1, "upper_mark_eV": -4.9}, "H 1s": {"electrons_per_atom": 0.5, "centre_eV": -7.5, "lower_mark_eV": -10.2, "upper_mark_eV": -4.0}, "Cu 3d": {"electrons_per_atom": 9.2, "centre_eV": -2.49, "lower_mark_eV": -5.5, "upper_mark_eV": -1.2}, "V 3d": {"electrons_per_atom": 2.9, "centre_eV": -3.41, "lower_mark_eV": -6.0, "upper_mark_eV": -0.1}, "C 2p": {"electrons_per_atom": 2.9, "centre_eV": -6.13, "lower_mark_eV": -9.7, "upper_mark_eV": -3.8}, "O 2p": {"electrons_per_atom": 4.8, "centre_eV": -4.39, "lower_mark_eV": -8.5, "upper_mark_eV": -2.6}, "F 2p": {"electrons_per_atom": 5.6, "centre_eV": -4.63, "lower_mark_eV": -6.2, "upper_mark_eV": -3.2}}, "shares_within_0.3_eV_of_the_valence_band_top_percent": {"V 3d": 74, "F 2p": 18, "Cu 3d": 5, "O 2p": 1, "the rest": 2}, "shares_within_0.3_eV_of_the_conduction_band_bottom_percent": {"Cu 3d": 70, "O 2p": 11, "F 2p": 10, "V 3d": 4, "the rest": 5}, "shares_of_the_highest_filled_state_percent": {"V 3d": 64, "F 2p": 19, "Cu 3d": 13, "O 2p": 1, "the rest": 2}, "shares_of_the_lowest_empty_state_percent": {"Cu 3d": 71, "O 2p": 10, "F 2p": 10, "V 3d": 4, "the rest": 5}, "other_spins_edge_below_the_valence_band_top_eV": 1.47, "other_spins_edge_above_the_conduction_band_bottom_eV": 2.31, "top_and_bottom_have_opposite_spins": false}, "structure": {"cell": {"a": 6.631, "b": 6.742, "c": 7.341, "alpha": 82.57, "beta": 67.08, "gamma": 72.39}, "sites": [["N", "2i", 0.0937, 0.4704, 0.2268], ["H", "2i", 0.0317, 0.4069, 0.7974], ["H", "2i", 0.1222, 0.6508, 0.5216], ["H", "2i", 0.1219, 0.3485, 0.1419], ["H", "2i", 0.1664, 0.2799, 0.4547], ["H", "2i", 0.2441, 0.5117, 0.1815], ["H", "2i", 0.2516, 0.8373, 0.6712], ["H", "2i", 0.3164, 0.6766, 0.8288], ["Cu", "1a", 0, 0, 0], ["V", "2i", 0.4491, 0.85, 0.2026], ["C", "2i", 0.0262, 0.407, 0.4384], ["O", "2i", 0.1878, 0.7825, 0.8082], ["O", "2i", 0.3592, 0.884, 0.4368], ["F", "2i", 0.1557, 0.8816, 0.1819], ["F", "2i", 0.2262, 0.2189, 0.8688], ["F", "2i", 0.4469, 0.1362, 0.1156], ["F", "2i", 0.492, 0.5603, 0.179]], "relaxed_in": "r²SCAN+U+rVV10 (U = 1 eV on V)", "starting_structure": "a measured one from the Crystallography Open Database"}, "ground_state": {"method": "r²SCAN+U+rVV10", "program": "our DFT code", "energy_above_hull_meV_per_atom": 83, "magnetic_order": "ferrimagnetic", "kind_of_order_is_decided_in_this_method": false}, "notes_on_the_results": {"notes": ["What a shell has below the lowest energy that is counted, as in the 2s bands of N, O and F, is left out, so its count can be short. That limit may run through a band here, so the marks and centres of N 2p and H 1s may depend on it.", "The remaining notes are on the crystal's structure and ground state.", "The magnetic order is undecided, since the lowest states are too close to rank with confidence.", "The electrons with a U may settle in several states, and this is the lowest that a search found in this cell.", "The crystal has moments on Cu, which has no U, and in our tests on such compounds the gap in r²SCAN+U+rVV10 was typically a third of HSE06's."]}, "run_times": {"this_property": ["Our DFT code, r²SCAN+U+rVV10 single point with density of states (33 atoms, 5×5×5 k-mesh, 720-point k-mesh for the density of states, spin-polarised): 4.2 min on 16 vCPUs (AMD EPYC)."]}}